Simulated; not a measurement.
{"formula": "Ag2Au5Ga", "space_group": "Pbam", "property": "plasma frequency and Fermi velocity", "method": {"name": "r²SCAN", "program": "The DFT code and BoltzTraP2 26.3.1", "known_error": "In our tests on 28 metals, its plasma frequencies missed the measured ones by 13% in the median and were mostly too high, most of all in the magnets Fe and FeSn, at 1.7 and 2.6 times the measured."}, "notes": ["BoltzTraP2 interpolated the bands from 6054 irreducible k-points. The sums over the Fermi surface are at 300 K, without spin–orbit coupling. The plasma frequency is Drude's, unscreened. All electrons are taken to have one mean free path λ, which isn't calculated. Correlations that make electrons heavier are left out."], "structure": {"cell": {"a": 5.662, "b": 11.225, "c": 4.353}, "sites": [["Ag", "4g", 0.1832, 0.1432, 0], ["Au", "2b", 0, 0, 0.5], ["Au", "4g", 0.1911, 0.3983, 0], ["Au", "4h", 0.047, 0.7378, 0.5], ["Ga", "2d", 0, 0.5, 0.5]], "relaxed_in": "r²SCAN", "starting_structure": "a calculated one from the Alexandria database"}, "values": {"plasma_frequency_eV": 6.36, "rms_fermi_velocity_1e5_m_per_s": 10.1, "resistivity_times_mean_free_path_1e-16_ohm_m2": 13.0, "lowest_plasma_frequency_eV": 5.52, "highest_plasma_frequency_eV": 7.33, "resistivity_times_mean_free_path_along_best_axis_1e-16_ohm_m2": 10.4, "resistivity_times_mean_free_path_along_worst_axis_1e-16_ohm_m2": 16.3}, "ground_state": {"method": "r²SCAN", "program": "dft", "energy_above_hull_meV_per_atom": 28, "magnetic_order": "none"}, "notes_on_the_results": {"notes": ["The plasma frequency is 7.33 eV along c, 6.10 along a and 5.52 along b, with a root mean square of 6.36. On their own k-mesh, these sums have 0.26 states per eV and atom at the Fermi level.", "The resistivity times λ is 10.4 × 10⁻¹⁶ Ω m² along c, 13.5 along a and 16.3 along b, with a harmonic mean of 13.0."]}, "run_times": {"this_property": ["r²SCAN single point with band energies, 26 runs (16 atoms, 180 k-points): from 18 s (bands at 147 k-points) to 70 s (bands at 320 k-points) on 16 vCPUs, summing to 20 min.", "BoltzTraP2, band interpolation and Boltzmann transport, 5 runs (16 atoms, 8 bands): from 12 s (56 irreducible k-points) to 37 s (2,334 irreducible k-points) on 4 vCPUs (Intel Xeon), summing to 92 s.", "BoltzTraP2, band interpolation and Boltzmann transport (16 atoms, 8 bands, 6,054 irreducible k-points): 1.7 min on 32 vCPUs (AMD EPYC).", "Together these used 6.3 vCPU-hours."]}}